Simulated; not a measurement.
{"formula": "HfFe4As2", "space_group": "P4_2/mnm", "property": "Mössbauer parameters", "of": {"nucleus": "57Fe"}, "method": {"name": "r²SCAN", "program": "dft", "known_error": ""}, "notes": ["The parameters are for atoms at rest. Velocities are for the γ ray of 14.41 keV. The splitting has the sign of eQVzz, for the excited level's tabulated quadrupole moment Q of +160 mb (Stone, IAEA, INDC(NDS)-0833, 2021).", "The isomer shift is against α-iron, at room temperature, from the density at the nucleus by a straight line that is fitted to the measured shifts of 37 sites. A negative field opposes the moment. The field's orbital and dipolar parts are left out. It isn't given as a value for a metal that is under two thirds Fe or has a platinum metal, since in our tests it was 8 to 20 T too small in FeNi, FePt and FeRh, so a small one can even have the wrong sign.", "Spin–orbit coupling is left out, which can move the gradients at and beside Hf. In our tests it moved some heavy elements' by next to nothing, and Bi's in Bi₂Se₃ by over half.", "The gradients are those of the magnetic state, whose order, uneven filling of the orbitals or slight distortion can give a site a gradient or an asymmetry that the structure's symmetry forbids.", "Where the asymmetry is near 1, the signs and Vzz's axis say little.", "The remaining notes are on the crystal's structure and ground state.", "r²SCAN puts the magnetic metals Cr, Fe and Co too low in energy beside many of their compounds, so one that has been made can seem unstable, most of all where that element is among its competing phases.", "r²SCAN can give a metal moments that are too large, or that the real one lacks, and can choose the wrong order."], "structure": {"cell": {"a": 7.111, "c": 3.848}, "sites": [["Hf", "2a", 0, 0, 0], ["Fe", "8i", 0.1503, 0.5954, 0], ["As", "4f", 0.2912, 0.2912, 0]], "relaxed_in": "r²SCAN", "starting_structure": "a calculated one, made by putting other elements into a structure from the Materials Project or the Crystallography Open Database and relaxing it with the learned potential PET-OMat"}, "values": {"sites": {"Fe": {"isomer_shift_mm_per_s": 0.35, "quadrupole_splitting_mm_per_s": 0.48, "Vzz_1e21_V_per_m2": 2.52, "asymmetry": 0.94, "Vzz_axis": "at right angles to c", "contact_hyperfine_field_T": null, "spin_moment_in_atomic_sphere_μB": 2.59}}}, "ground_state": {"method": "r²SCAN", "program": "dft", "energy_above_hull_meV_per_atom": 91, "magnetic_order": "ferromagnetic"}, "notes_on_the_results": {"notes": ["At Fe the calculation gives a contact hyperfine field of −24.0 T.", "By Löwdin's projections, Fe's d orbitals hold 6.84 electrons, and dxy + dx²−y² − (dxz + dyz)/2 − dz² is +0.03, with z along the axis of Vzz. These counts move charge from anions to cations, so they compare only between sites with like neighbours, and to about 0.03 electron. A positive imbalance makes Vzz more positive, but uneven p orbitals, which aren't counted, often outweigh it."]}, "run_times": {"this_property": ["r²SCAN single point with electric field gradients, 2 runs (14 atoms, spin-polarised): 23 s (448 k-points) and 45 s (980 k-points) on 16 vCPUs (AMD EPYC).", "r²SCAN single point (14 atoms, 448 k-points, spin-polarised): 60 s on 16 vCPUs (Intel Xeon).", "Together these used 34 vCPU-minutes."]}}